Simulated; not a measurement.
{"formula": "LaGaOS2", "space_group": "Pca2_1", "property": "band gap under pressure", "method": {"name": "r²SCAN, from cells of slightly less and more volume with the shape and atoms relaxed, at 0 K", "program": "dft", "known_error": "In our tests of r²SCAN on nine mostly stiff crystals without moments, the gap's dE/d ln V was on average 1.0 eV from the measured one and its dE/dP 7 meV per GPa, though a soft crystal's error per GPa can be many times that."}, "notes": ["The remaining notes are on the crystal's structure and ground state.", "The gap in r²SCAN is typically 20 to 30% too narrow, by our tests."], "caution": "The crystal's structure or ground state is in some doubt; see the notes after the results.", "values": {"gap_slope_with_pressure_meV_per_GPa": -79.4, "gap_slope_with_log_volume_eV": 4.78, "least_direct_gap_slope_with_log_volume_eV": 4.78, "hydrostatic_bulk_modulus_GPa": 60.1}, "structure": {"cell": {"a": 5.909, "b": 11.695, "c": 5.845}, "sites": [["La", "4a", 0.0011, 0.103, 0], ["Ga", "4a", 0.0758, 0.4009, 0.4155], ["O", "4a", 0.2495, 0.9991, 0.2479], ["S", "4a", 0.0091, 0.7745, 0.0024], ["S", "4a", 0.048, 0.4197, 0.0204]], "relaxed_in": "r²SCAN", "starting_structure": "a guess, made by putting other elements into another crystal's structure, and relaxing or resizing it with learned potentials"}, "ground_state": {"method": "r²SCAN", "program": "dft", "energy_above_hull_meV_per_atom": 0, "band_gap_eV": 2.88, "magnetic_order": "none"}, "notes_on_the_results": {"notes": ["With 2% less and more volume (steps of 0.02 in ln V), and the shape and atoms relaxed, the pressure changes by +1.25 and −1.15 GPa, which is a bulk modulus of 60.1 GPa. Each 1% of volume changes a by 0.32%, b by 0.42% and c by 0.26%.", "The r²SCAN gap changes by −96 meV when squeezed and by +95 meV when stretched, so dE/d ln V is 4.78 eV and dE/dP is −79.4 meV per GPa.", "The gap stays direct, so the least direct gap has nearly the same slope.", "The remaining notes are on the crystal's structure and ground state.", "Learned potentials relaxed some other structures of this formula and put them higher, and DFT didn't calculate them, so one may still be lower."]}, "run_times": {"this_property": ["r²SCAN relaxation in a fixed cell, 6 runs (20 atoms, 100 k-points): from 24 s (3 steps) to 51 s (5 steps) on 16 vCPUs (AMD EPYC), summing to 3.1 min.", "r²SCAN single point with band energies, 3 runs (20 atoms, 24 k-points, bands at 28 k-points): 13 to 15 s each on 16 vCPUs (AMD EPYC), summing to 42 s.", "Together these used 62 vCPU-minutes."]}}